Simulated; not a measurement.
{"formula": "CeCo2GeN", "space_group": "Cmcm", "property": "plasma frequency and Fermi velocity", "method": {"name": "r²SCAN", "program": "The DFT code and BoltzTraP2 26.3.1", "known_error": "In our tests on 28 metals, its plasma frequencies missed the measured ones by 13% in the median and were mostly too high, most of all in the magnets Fe and FeSn, at 1.7 and 2.6 times the measured."}, "notes": ["BoltzTraP2 interpolated the bands from 1009 irreducible k-points. The sums over the Fermi surface are at 300 K, without spin–orbit coupling. The plasma frequency is Drude's, unscreened. All electrons are taken to have one mean free path λ, which isn't calculated. Correlations that make electrons heavier are left out.", "These are the figures of the magnetic order that is given, and can change much with that order.", "Where Ce's 4f states lie at the Fermi level, their correlation can make the real velocity and plasma frequency far lower.", "The remaining notes are on the crystal's structure and ground state.", "r²SCAN leaves the 4f electron of trivalent Ce at the Fermi level, which can make an insulator a metal. A partly filled 4f shell has several states in r²SCAN, and a calculation can end in one that is up to 0.1 eV per atom above the lowest.", "A non-collinear magnetic order, of which none was calculated, may be lower.", "r²SCAN can give a metal moments that are too large, or that the real one lacks, and can choose the wrong order.", "r²SCAN puts the magnetic metals Cr, Fe and Co too low in energy beside many of their compounds, so this crystal's energy above the hull may be too high."], "values": {"plasma_frequency_eV": 2.01, "rms_fermi_velocity_1e5_m_per_s": 1.89, "resistivity_times_mean_free_path_1e-16_ohm_m2": 24.6, "lowest_plasma_frequency_eV": 1.46, "highest_plasma_frequency_eV": 2.76, "resistivity_times_mean_free_path_along_best_axis_1e-16_ohm_m2": 14.7, "resistivity_times_mean_free_path_along_worst_axis_1e-16_ohm_m2": 40.6}, "structure": {"cell": {"a": 3.641, "b": 11.027, "c": 6.881}, "sites": [["Ce", "4c", 0, 0.454, 0.25], ["Co", "8f", 0, 0.1631, 0.0525], ["Ge", "4c", 0, 0.7301, 0.25], ["N", "4a", 0, 0, 0]], "relaxed_in": "r²SCAN", "starting_structure": "a calculated one from the Alexandria database"}, "ground_state": {"method": "r²SCAN", "program": "dft", "energy_above_hull_meV_per_atom": 29, "magnetic_order": "antiferromagnetic"}, "notes_on_the_results": {"notes": ["The plasma frequency is 2.76 eV along a, 1.56 along b and 1.46 along c, with a root mean square of 2.01. On their own k-mesh, these sums have 0.60 states per eV and atom at the Fermi level.", "The resistivity times λ is 14.7 × 10⁻¹⁶ Ω m² along a, 34.3 along b and 40.6 along c, with a harmonic mean of 24.6."]}, "run_times": {"this_property": ["r²SCAN single point with band energies, 6 runs (10 atoms, 800 k-points, spin-polarised): from 17 s (bands at 148 k-points) to 85 s (bands at 320 k-points) on 16 vCPUs, summing to 4.9 min.", "BoltzTraP2, band interpolation and Boltzmann transport, 3 runs (10 atoms, 18 bands): from 8 s (148 irreducible k-points) to 10 s (1,009 irreducible k-points) on 4 vCPUs (AMD EPYC), summing to 26 s.", "Together these used 80 vCPU-minutes."]}}